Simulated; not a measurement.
{"formula": "Au4Sn3Bi", "space_group": "Cmmm", "property": "Bader charges", "method": {"name": "r²SCAN, with Bader's analysis of the density", "program": "our DFT code", "known_error": "In our tests on over 100 crystals, our DFT code's and VASP's mean charges of an element differed by 0.01 e in the median, and by about 0.3 e at most, in perchlorates, where our DFT code's match a calculation with all the electrons."}, "notes": ["Sites are numbered by element in the order of the structure's list, and are given only where an element's atoms differ by 0.05 e or more.", "A Bader charge is not an oxidation state: in a salt it's usually smaller, and in an alloy it also counts how the atoms share the space.", "Our own script averages the atoms' charges, and gives any maximum of the density on a bond between two like atoms of a non-metal or metalloid to those atoms.", "Electrons between the atoms, as in an electride, count as an atom's unless the density has a maximum there.", "The values leave out spin–orbit coupling."], "values": {"mean_charges_e": {"Au": -0.73, "Sn": 0.77, "Bi": 0.62}, "charges_of_unlike_sites_e": {"Sn1": 0.8, "Sn2": 0.75}, "mean_basin_volumes_Å3": {"Au": 25.6, "Sn": 20.7, "Bi": 24.6}}, "structure": {"cell": {"a": 8.017, "b": 11.482, "c": 4.109}, "sites": [["Au", "4g", 0.2625, 0, 0], ["Au", "4j", 0, 0.256, 0.5], ["Sn", "2c", 0.5, 0, 0.5], ["Sn", "4e", 0.25, 0.25, 0], ["Bi", "2d", 0, 0, 0.5]], "relaxed_in": "r²SCAN", "starting_structure": "a calculated one from the Alexandria database"}, "ground_state": {"method": "r²SCAN", "program": "our DFT code", "energy_above_hull_meV_per_atom": 44, "magnetic_order": "none"}, "run_times": {"this_property": ["Our DFT code, r²SCAN single point with Bader charges (8 atoms, 432 k-points): 31 s on 4 vCPUs (AMD EPYC)."]}}